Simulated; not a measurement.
{"formula": "C8H2ClIN2S2Se2", "space_group": "Pc", "property": "Bader charges", "method": {"name": "r²SCAN+rVV10, with Bader's analysis of the density", "program": "our DFT code", "known_error": "In our tests on over 100 crystals, our DFT code's and VASP's mean charges of an element differed by 0.01 e in the median, and by about 0.3 e at most, in perchlorates, where our DFT code's match a calculation with all the electrons."}, "notes": ["Sites are numbered by element in the order of the structure's list, and are given only where an element's atoms differ by 0.05 e or more.", "A Bader charge is not an oxidation state: in a salt it's usually smaller, and in an alloy it also counts how the atoms share the space.", "Our own script averages the atoms' charges, and gives any maximum of the density on a bond between two like atoms of a non-metal or metalloid to those atoms.", "The values leave out spin–orbit coupling."], "caution": "The crystal's structure or ground state is in some doubt; see the notes after the results.", "values": {"mean_charges_e": {"C": 0.11, "H": 0.09, "N": -1.28, "Se": 0.44, "S": 0.27, "I": 0.28, "Cl": -0.19}, "charges_of_unlike_sites_e": {"C1": 0.44, "C2": -0.41, "C3": -0.29, "C4": -0.34, "C5": -0.03, "C6": 0.54, "C7": 0.44, "C8": 0.51}, "mean_basin_volumes_Å3": {"C": 9.7, "H": 6.5, "N": 16.3, "Se": 27.9, "S": 23.9, "I": 39.5, "Cl": 29.1}}, "structure": {"cell": {"a": 6.652, "b": 3.995, "c": 22.622, "beta": 100.06}, "sites": [["C", "2a", 0, 0.0327, 0], ["C", "2a", 0.0897, 0.2899, 0.6087], ["C", "2a", 0.1787, 0.4497, 0.6591], ["C", "2a", 0.248, 0.2755, 0.265], ["C", "2a", 0.4263, 0.2636, 0.245], ["C", "2a", 0.6629, 0.328, 0.9414], ["C", "2a", 0.8168, 0.0432, 0.0235], ["C", "2a", 0.8403, 0.314, 0.9176], ["H", "2a", 0.5272, 0.452, 0.9178], ["H", "2a", 0.8494, 0.423, 0.8743], ["N", "2a", 0.0094, 0.1629, 0.9469], ["N", "2a", 0.6503, 0.1871, 0.9945], ["Se", "2a", 0.2333, 0.1695, 0.5461], ["Se", "2a", 0.8122, 0.1536, 0.5991], ["S", "2a", 0.0422, 0.4491, 0.2168], ["S", "2a", 0.4355, 0.4225, 0.1734], ["I", "2a", 0.1946, 0.0917, 0.3469], ["Cl", "2a", 0.6489, 0.1028, 0.2836]], "relaxed_in": "r²SCAN+rVV10", "starting_structure": "a measured one from the Crystallography Open Database"}, "ground_state": {"method": "r²SCAN+rVV10", "program": "our DFT code", "energy_above_hull_meV_per_atom": 431, "magnetic_order": "none"}, "notes_on_the_results": {"notes": ["The remaining notes are on the crystal's structure and ground state.", "Its volume ends 6% smaller than in the measured structure from which it began. The calculation leaves out thermal and zero-point expansion.", "In our tests on crystals of molecules, so narrow a gap in r²SCAN+rVV10 was typically 25 to 40% narrower than HSE06's, which may itself be too narrow."]}, "run_times": {"this_property": ["Our DFT code, r²SCAN+rVV10 single point with Bader charges (36 atoms, 80 k-points): 33 s on 16 vCPUs (AMD EPYC)."]}}